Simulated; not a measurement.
{"series": "Knocking atoms off bare Si(100), with buckled dimers (p(2×2)), then modified (added HF: 8 in the cell, or 6.8 per nm²), along the normal", "what_changes": "the kicked atoms", "about": "These values are gathered from the members' own records, and the series may have further members that aren't given here. A pair of members is compared in the methods that have both. The methods disagree on it if two put it in opposite orders, each by more than any stated margin, and it's otherwise too close to tell if one is within that margin. Signs are counted likewise. A percentage is null where the mean size is within the margin. Agreement between methods doesn't show that they're right.", "quantities": [{"quantity": "the least kick that takes it off, in eV", "methods_and_checks": ["Molecular dynamics in r²SCAN in VASP, on few k-points, with each threshold found to within 3%. Where surfaces are compared, each has one site, chosen for its few bonds to the host, and beside a foreign atom if any is. It needn't be the easiest site. A group's atoms all get the same velocity, and the threshold for a recoil of just one of them could be quite different. A sample was searched again in other functionals. Three thresholds in r²SCAN were checked against electron-beam damage. A threshold's largest part is the energy to free an atom, which was checked by 24 elements' cohesive energies, without zero-point or spin–orbit terms. In r²SCAN those are a mean of 0.36 eV (6%) off, and the differences between elements 0.51 eV (25%), of which 94% have the right sign. The three thresholds meet the marks that were set beforehand, but those differences miss theirs, of 20%, so a comparison between elemental solids is rough."], "members": [{"member": "F from atom 82, with 1 bond to Si", "note": "F₃Si leaves.", "r²SCAN": 7.09}, {"member": "H from atom 76, with 1 bond to Si", "r²SCAN": 3.63}, {"member": "Si from atom 48, with 4 bonds to F and Si", "note": "The search was stopped unfinished, for want of computing time. A kick of 7.236 eV took the Si off, as SiF₃. One of 6.368 eV didn't. Its own record lists doubts."}, {"member": "SiF₃ from atom 48, with 1 bond to Si", "r²SCAN": 4.66}]}, {"quantity": "the frozen removal energy, in eV", "methods_and_checks": ["In VASP, on few k-points. The energy to take the kicked atoms far away with every atom frozen, theirs and the slab's, as single points on the r²SCAN structure. The slab and the free atoms are each neutral, and each the lowest that a few starting spins led to. The other methods start from r²SCAN's electronic states, and only rVV10 has long-range dispersion. Nothing relaxes, so it's more than a desorption energy. It can't be measured."], "members": [{"member": "F from atom 82, with 1 bond to Si", "r²SCAN": 6.73, "r²SCAN+rVV10": 6.76, "PBEsol": 7.03, "RPBE": 6.41, "HSE06": 6.59}, {"member": "H from atom 76, with 1 bond to Si", "r²SCAN": 3.51, "r²SCAN+rVV10": 3.52, "PBEsol": 3.52, "RPBE": 3.34, "HSE06": 3.5}, {"member": "Si from atom 48, with 4 bonds to F and Si", "note": "Its own record lists doubts.", "r²SCAN": 18.09, "r²SCAN+rVV10": 18.2, "PBEsol": 18.04, "RPBE": 16.44, "HSE06": 18.23}, {"member": "SiF₃ from atom 48, with 1 bond to Si", "r²SCAN": 3.1, "r²SCAN+rVV10": 3.26, "PBEsol": 3.19, "RPBE": 2.79, "HSE06": 3.12}], "agreement": {"margin": 0.1, "all methods": {"on_each_member's_sign": {"agree": 4, "disagree": 0}, "on_each_pair's_order": {"agree": 6, "disagree": 0}}, "r²SCAN+rVV10 against r²SCAN": {"on_each_member's_sign": {"agree": 4, "disagree": 0}, "on_each_pair's_order": {"agree": 6, "disagree": 0}, "mean_difference": 0.0775, "mean_absolute_difference_as_percent_of_the_mean_size": 1.0, "mean_absolute_difference_in_changes_between_members_as_percent_of_their_mean_size": 1.1}, "PBEsol against r²SCAN": {"on_each_member's_sign": {"agree": 4, "disagree": 0}, "on_each_pair's_order": {"agree": 6, "disagree": 0}, "mean_difference": 0.0875, "mean_absolute_difference_as_percent_of_the_mean_size": 1.4, "mean_absolute_difference_in_changes_between_members_as_percent_of_their_mean_size": 2.3}, "RPBE against r²SCAN": {"on_each_member's_sign": {"agree": 4, "disagree": 0}, "on_each_pair's_order": {"agree": 6, "disagree": 0}, "mean_difference": -0.612, "mean_absolute_difference_as_percent_of_the_mean_size": 7.8, "mean_absolute_difference_in_changes_between_members_as_percent_of_their_mean_size": 9.2}, "HSE06 against r²SCAN": {"on_each_member's_sign": {"agree": 4, "disagree": 0}, "on_each_pair's_order": {"agree": 6, "disagree": 0}, "mean_difference": 0.0025, "mean_absolute_difference_as_percent_of_the_mean_size": 1.0, "mean_absolute_difference_in_changes_between_members_as_percent_of_their_mean_size": 1.8}}}]}